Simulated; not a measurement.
{"formula": "Dy3InS6", "space_group": "Pnnm", "property": "elastic stiffness", "method": {"name": "r²SCAN, from the stresses under strains of about 1% with the atoms relaxed, at 0 K", "program": "our DFT code", "known_error": "In our tests of r²SCAN on semiconductors and insulators without moments, the bulk modulus was typically 6% from the measured one (167 crystals), and the shear modulus 4%, mostly too high (57)."}, "notes": ["The constants are the independent ones, in Voigt's notation, with x along a and y in the plane of a and b.", "The first three moduli are a polycrystal's, as Hill's means of Reuss's and Voigt's bounds, and they give the sound speeds and the Debye temperature. The hydrostatic bulk modulus is a single crystal's, in the limit of zero pressure. The minimum conductivity is Cahill's estimate of what vibrations alone would carry in the same solid fully disordered, at high temperature, and isn't the crystal's.", "An elastically stable crystal can still have unstable vibrations.", "With 4f held in the core, any softening from those electrons' order or their response to a strain is left out. In our tests on 19 such crystals of trivalent lanthanides, eight of them elements, the bulk modulus was typically 4% from the measured one.", "The remaining notes are on the crystal's structure and ground state.", "Dy is calculated as trivalent, with its 4f electrons held in the core, so their moment and levels are left out. Its PAW file is pslibrary's, regenerated with an added f projector that was set by agreement with VASP.", "The gap in r²SCAN is typically 20 to 30% too narrow, by our tests."], "values": {"bulk_modulus_GPa": 87.7, "shear_modulus_GPa": 42.4, "young_modulus_GPa": 110, "poisson_ratio": 0.29, "elastically_stable": true, "elastic_constants_GPa": {"C11": 131, "C12": 70.4, "C13": 50.7, "C22": 152, "C23": 53.1, "C33": 160, "C44": 42.9, "C55": 41.9, "C66": 40.0}, "density_g_per_cm3": 6.21, "hydrostatic_bulk_modulus_GPa": 87.5, "bulk_modulus_bounds_GPa": [87.5, 88.0], "shear_modulus_bounds_GPa": [41.9, 42.9], "universal_anisotropy_index": 0.12, "bulk_over_shear_modulus": 2.07, "young_moduli_along_x_y_z_GPa": [93.3, 109, 135], "linear_compressibilities_along_x_y_z_per_TPa": [4.47, 3.19, 3.76], "longitudinal_sound_speed_km_per_s": 4.82, "transverse_sound_speed_km_per_s": 2.61, "mean_sound_speed_km_per_s": 2.92, "debye_temperature_K": 313, "minimum_lattice_thermal_conductivity_W_per_m_K": 0.73}, "structure": {"cell": {"a": 13.472, "b": 16.448, "c": 3.837}, "sites": [["Dy", "4g", 0.249, 0.107, 0], ["Dy", "4g", 0.3105, 0.854, 0], ["Dy", "4g", 0.4609, 0.2757, 0], ["In", "2a", 0, 0, 0], ["In", "2c", 0, 0.5, 0], ["S", "4g", 0.1125, 0.2538, 0], ["S", "4g", 0.1117, 0.8823, 0], ["S", "4g", 0.1821, 0.713, 0], ["S", "4g", 0.1922, 0.4794, 0], ["S", "4g", 0.4038, 0.5865, 0], ["S", "4g", 0.48, 0.1049, 0]], "relaxed_in": "r²SCAN", "starting_structure": "a calculated one from the Materials Project"}, "ground_state": {"method": "r²SCAN", "program": "our DFT code", "energy_above_hull_meV_per_atom": 5, "magnetic_order_without_4f_moments": "none"}, "notes_on_the_results": {"notes": ["The remaining notes are on the crystal's structure and ground state.", "The crystal's relaxation began in space group P2_12_12 with 40 atoms in the primitive cell, and ended within 0.03 Å of the higher symmetry of space group Pnnm."]}, "run_times": {"this_property": ["Our DFT code, r²SCAN relaxation in a fixed cell for the elastic constants, 7 runs (40 atoms, 24 k-points): from 41 s to 2.6 min (both of those: 4 steps) on 16 vCPUs, summing to 9.5 min."]}}